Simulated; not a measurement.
{"kind": "the pinning of a ferroelectric domain wall by a point defect", "material": "AlN", "phase": "wurtzite (P6₃mc), whose non-polar parent has flat hexagonal layers. That phase is assumed, and needn't be the stable one, nor switch in practice", "condition": "on its own relaxed lattice", "wall": "180° wall on (11-20), the armchair inversion boundary", "defect": "Sn in place of Al, with a charge of +1", "site": "at (0.333, 0.667, 0) of the non-polar parent's cell", "method": "Plane-wave PAW DFT at 0 K, with no applied field and no zero-point energy, in our DFT code, whose builds are named with the runs below. The main method is r²SCAN+rVV10, on whose forces the structures were relaxed. The periodic cell has 240 sites and two walls, and is 23 Å long. Its vectors are held at the clean cell's, midway through a step. The defect repeats every 9.9 Å along the wall, one to 107 Å², and every energy is for that area. A uniform background balances its charge, with no correction. Its images make a charged sheet, whose field can attract a wall that is more polarisable than a domain. One wall was put at 6 places, 1.6 Å apart. At each, the defect began on its own site, wherever the switching had carried that, and its diffusion wasn't searched. Deep in a domain the defect lies 7.0 Å or more from either wall. Each time DFT relaxed it, the learned potential PET-MAD then relaxed 11 shaken copies, and DFT tried the lowest other forms that it found, and those from the wall's other places, if any. A wall's stated distance leaves out any slide or lean of under a fifth of a step. At its lowest place, the host's moves and any empty site count from a clean cell whose wall lies only about there, which can shift them by 0.1 Å or more. A climbing elastic band joins each place to the next. It began on the clean wall's path, and on another too where PET-MAD found a lower one from other orders of the moving rows. The wall was held flat, so that all the rows of atoms in one plane reverse together, and PET-MAD proposed the band's steps. A wall that moves row by row meets lower barriers. The values in r²SCAN, PBEsol, LDA and HSE06 are single points on the main method's structures, stretched to each one's own lattice, which tend to agree better than separate relaxations would. Our DFT code's energies are on a shifted 2×2×1 k-mesh, at a cutoff of 540 eV (510 in HSE06). Its search for lower electronic states was on for each of those points, which were closed shells, without spin.", "numerical_checks": "For 55 cases in AlN, GaN and ZnO, a cell of 1.5 or 2 times the area, with longer columns, changed 54 bindings by 0.012 eV on average (7% of their mean size, and 0.15 eV at most, though some under 0.04 eV rose by half or more), and one by 0.22 eV, or 46% (GaN's N vacancy with a charge of +3, which took another form in the wider cell). But the barrier through the defect, less the clean wall's, fell in 46 of the 47 that have one, on average by about 100% of its mean size, and in nine enough to change its sign. For three defects in PbTiO₃, at 2.25 times the area, those two changes were 27% and 87%. For six at HfO₂'s Pbca wall, at twice the area, they were 7% and 104%, and for a charged vacancy the second changed sign. At another of HfO₂'s (010) walls three bindings fell by 8 to 38%, most for a charged vacancy that had held the wall partway through a step. So barriers, and such bindings, hold only for the cell that is named. Other walls of fluorites, and the niobates, hadn't been compared so. In 16 cases VASP's bindings on the same structures differed by 4% on average. Three times as many shaken copies changed none of 15 defects in AlN, HfO₂ and PbTiO₃ by over 1 meV, but shakes can miss a lower form altogether. Only fluorites can have had such starts, and the method says if they did. ", "series": ["The 180° wall on (11-20), the armchair inversion boundary, in AlN, on its own relaxed lattice, with a defect at (0.333, 0.667, 0) of the non-polar parent's cell, in a supercell of 240 sites, changing the defect"], "lab_check": "No measured barrier or binding energy was found, nor any directly measured wall energy, so those are unchecked. The main method met five of six marks on walls' structure and gap, which were set beforehand. At GaN's (10-10) wall one domain's Ga layers lie 7.5 pm along c from the other's N layers, against a measured 8 ± 1 (7% less), and the wall expands by 4.7 pm, against 0 ± 4, which is the miss (1.7% of the planes' spacing; Labat et al., doi:10.1021/acsnano.5b03857). That plane is lower than (11-20), as is seen. The gap there is unchanged within 0.4%, where luminescence suggests a fall of 0.55% (arXiv:1607.04036). That met its mark only barely, so small changes of a gap shouldn't be trusted. In GaN with 31% Sc, the steps between facing columns are 2% larger for the metals, and 15% smaller for N, than those imaged in a film that its authors modelled at that share (arXiv:2312.08645).", "frame": "The wall lies in the xy plane, with the domain A above it and B below, and a step moves it upwards, so that B grows. From the non-polar parent, A's cations are shifted against its anions towards +x, and B's towards −x, and at a 90° wall both towards +z as well. A row is a line of atoms along x.", "meanings": "The binding energy is how far the lowest of the wall's places lies below the defect deep in the domain that it prefers. It's about zero or negative for a defect that repels the wall. The highest climb is the largest rise from any place to a later one as the wall passes, where steps beyond those calculated are taken to have the clean barrier.", "binding_energy_eV": {"r²SCAN+rVV10": -0.001, "r²SCAN": 0.0, "PBEsol": -0.003, "LDA": -0.003, "HSE06": -0.001}, "energy_deep_in_B_less_that_deep_in_A_eV": {"r²SCAN+rVV10": 0.0, "r²SCAN": 0.0, "PBEsol": 0.0, "LDA": 0.0, "HSE06": 0.0}, "clean_wall's_barrier_eV": {"r²SCAN+rVV10": 2.042, "r²SCAN": 2.048, "PBEsol": 1.873, "LDA": 1.946, "HSE06": 2.017}, "barrier_of_the_step_through_the_defect_upwards_and_downwards_eV": {"r²SCAN+rVV10": [1.923, 1.923], "r²SCAN": [1.931, 1.931], "PBEsol": [1.766, 1.766], "LDA": [1.832, 1.832], "HSE06": [1.905, 1.905]}, "highest_climb_to_pass_the_defect_upwards_and_downwards_eV": {"r²SCAN+rVV10": [2.169, 2.169], "r²SCAN": [2.174, 2.174], "PBEsol": [1.989, 1.989], "LDA": [2.062, 2.062], "HSE06": [2.13, 2.13]}, "agreement": "Every method puts the defect's binding energy to the wall within 0.02 of zero. The methods agree on the sign of the barrier of the step through the defect, as the mean of its two directions, less the clean wall's, and span 10% of the largest value. The methods agree on the sign of the highest climb to pass the defect, in the harder direction, less the clean wall's barrier, and span 11% of the largest value.", "as_the_wall_passes": {"states": ["defect deep in A", "wall 3.9 Å below the defect", "top of band 1", "wall 2.3 Å below the defect", "top of band 2", "wall 0.8 Å below the defect", "top of band 3", "wall 0.8 Å above the defect", "top of band 4", "wall 2.3 Å above the defect", "top of band 5", "wall 3.9 Å above the defect", "defect deep in B"], "energies_eV": {"r²SCAN+rVV10": [0.0, 0.001, 2.087, 0.069, 2.169, 0.169, 2.092, 0.169, 2.169, 0.069, 2.087, 0.001, 0.0], "r²SCAN": [0.0, 0.0, 2.092, 0.067, 2.174, 0.173, 2.104, 0.173, 2.174, 0.067, 2.092, 0.0, 0.0], "PBEsol": [0.0, 0.003, 1.916, 0.063, 1.989, 0.145, 1.911, 0.145, 1.988, 0.063, 1.915, 0.003, 0.0], "LDA": [0.0, 0.003, 1.988, 0.064, 2.062, 0.153, 1.985, 0.153, 2.062, 0.065, 1.988, 0.003, 0.0], "HSE06": [0.0, 0.001, 2.056, 0.062, 2.13, 0.166, 2.072, 0.166, 2.13, 0.062, 2.057, 0.001, 0.0]}}, "in_r²SCAN+rVV10": {"clean_wall_energy_mJ_per_m2": 299, "single_domain": {"lattice_Å": {"a": 3.104, "c": 4.973}, "change_of_polarisation_as_the_wall_passes_by_Berry_phases_µC_per_cm2": 269.7}, "deep_in_A": {"Sn in place of Al": {"distances_to_the_nearest_counter_ions_Å": [2.03, 2.03, 2.03, 2.05, 3.02], "Bader_charge": 2.05}, "furthest_move_of_a_host_atom": "N, by 0.14 Å"}, "deep_in_B": {"Sn in place of Al": {"distances_to_the_nearest_counter_ions_Å": [2.03, 2.03, 2.03, 2.05, 3.02], "Bader_charge": 2.05}, "furthest_move_of_a_host_atom": "N, by 0.15 Å"}, "at_the_lowest_of_the_wall's_places": {"Sn in place of Al": {"distances_to_the_nearest_counter_ions_Å": [2.03, 2.03, 2.03, 2.05, 3.02], "Bader_charge": 2.05}, "furthest_move_of_a_host_atom": "N, by 0.15 Å"}}, "from_the_last_filled_level_to_the_first_empty_one_on_the_k-mesh_deep_in_A_deep_in_B_and_at_the_lowest_place_eV": {"about": "The charged sheet bends the bands across this cell, which can narrow these by 1 eV or more, and in a squat cell its images can widen them. So they're neither the crystal's gap nor a lone defect's level.", "r²SCAN+rVV10": [4.46, 4.46, 4.4], "HSE06": [5.35, 5.35, 5.29], "with_the_walls_and_no_defect": {"r²SCAN+rVV10": 5.43, "HSE06": 6.19}}, "structure_in_r²SCAN+rVV10": {"about": "The atoms within 3.9 Å of the defect at the lowest of the wall's places, in Å from it.", "atoms": ["Sn 0.000 0.000 0.000", "N -0.625 -0.962 1.670", "N -0.625 1.929 -0.001", "N -0.631 -0.965 -1.671", "N 2.049 -0.004 -0.002", "N -3.022 -0.003 -0.001", "Al -2.534 1.830 0.001", "Al -2.533 -0.916 1.590", "Al -2.531 -0.918 -1.594", "Al 2.556 1.832 0.001", "Al 2.556 -0.918 1.591", "Al -0.002 0.025 -3.148", "Al 2.555 -0.921 -1.600", "Al 0.018 2.737 1.590", "Al 0.020 -2.738 -1.590", "Al 0.018 -2.742 1.585", "Al 0.020 2.740 -1.594", "Al 0.019 0.002 3.174", "N -0.572 1.784 -3.081", "N -0.573 -3.570 -0.002", "N -0.573 1.788 3.101", "N 1.909 0.001 -3.084", "N 1.906 2.688 -1.547", "N 1.907 -2.683 -1.555", "N 1.911 2.685 1.548", "N 1.912 -0.006 3.102", "N 1.912 -2.685 1.555"]}, "run_times": ["r²SCAN+rVV10 relaxation of the unit cell in our DFT code, with starts or steps proposed by the learned potential PET-MAD, and its Berry phases (4 atoms): 26 s on 8 vCPUs (AMD EPYC).", "r²SCAN+rVV10 relaxations and elastic bands of a clean wall in our DFT code, with starts or steps proposed by the learned potential PET-MAD (60 atoms): 322 s on 8 vCPUs (AMD EPYC).", "r²SCAN+rVV10 single points in our DFT code, with a search for lower electronic states (60 atoms): 61 s on 8 vCPUs (AMD EPYC).", "r²SCAN+rVV10 relaxations and elastic bands of the clean wall in the defect's cell, in our DFT code, with starts or steps proposed by the learned potential PET-MAD (240 atoms): 3,493 s on 16 vCPUs (AMD EPYC).", "r²SCAN+rVV10 relaxations of the defect with the wall at one place, in our DFT code, with starts or steps proposed by the learned potential PET-MAD, 8 runs (240 atoms): 124 to 333 s each on 16 vCPUs (AMD EPYC, Intel Xeon).", "r²SCAN+rVV10 relaxations in our DFT code, where the defect's forms at the wall's places differed, from each other's: 10 s on 16 vCPUs (Intel Xeon).", "r²SCAN+rVV10 elastic bands of one step of the wall, in our DFT code, with starts or steps proposed by the learned potential PET-MAD, 5 runs (240 atoms): 934 to 2,719 s each on 16 vCPUs (AMD EPYC, Intel Xeon).", "r²SCAN+rVV10 single points in our DFT code, with a search for lower electronic states, 2 runs (240 atoms): 378 to 643 s each on 16 vCPUs (AMD EPYC, Intel Xeon).", "r²SCAN relaxation of the unit cell in our DFT code, with starts or steps proposed by the learned potential PET-MAD, and its Berry phases (4 atoms): 22 s on 8 vCPUs (AMD EPYC).", "r²SCAN single points in our DFT code, with a search for lower electronic states, 2 runs (240 atoms): 433 to 807 s each on 16 vCPUs (Intel Xeon).", "PBEsol relaxation of the unit cell in our DFT code, with starts or steps proposed by the learned potential PET-MAD, and its Berry phases (4 atoms): 20 s on 8 vCPUs (AMD EPYC).", "PBEsol single points in our DFT code, with a search for lower electronic states, 2 runs (240 atoms): 165 to 638 s each on 16 vCPUs (AMD EPYC).", "LDA relaxation of the unit cell in our DFT code, with starts or steps proposed by the learned potential PET-MAD, and its Berry phases (4 atoms): 17 s on 8 vCPUs (AMD EPYC).", "LDA single points in our DFT code, with a search for lower electronic states, 2 runs (240 atoms): 189 to 418 s each on 16 vCPUs (AMD EPYC, Intel Xeon).", "HSE06 relaxation of the unit cell in our DFT code, with starts or steps proposed by the learned potential PET-MAD (4 atoms): 19 s on 8 vCPUs (AMD EPYC).", "HSE06 single points in our DFT code, with a search for lower electronic states (240 atoms): 85 s on one H200.", "HSE06 single points in our DFT code, with a search for lower electronic states (240 atoms): 168 s on one H100."]}